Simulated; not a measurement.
{"formula": "TlCu2ZrF8", "space_group": "C2/m", "property": "orbital make-up of the electronic states", "method": {"name": "r²SCAN+U (U = 3 eV on Cu), with Löwdin's projections of the states", "program": "our DFT code", "known_error": "In our tests on eleven compounds of Cr to Ni, VASP's U, which acts on other orbitals than our DFT code's, gave the d states 1 to 9 points more of the valence edge, in one made the lowest empty state another band's, and moved the d states' centre up by up to 0.4 eV and the anion's p down by up to 0.6 in the five where those were compared, while another choice of orbitals often changes a share by 10 to 60% of itself."}, "notes": ["Our DFT code projects the states on free atoms' orbitals, made orthogonal by Löwdin's method, and our own script averages over energy, so counts and shares are approximate.", "A shell's centre is the mean energy of the middle 80% of its filled states, over all its element's atoms, and its marks are the means around their 10% and 90% points. Its count includes its share of the bonds, so a formally empty shell has one too.", "What a shell has below the lowest energy that is counted, as in the 2s bands of N, O and F, is left out, so its count can be short.", "Energies are from the Fermi level, and states are counted down to −12 eV, or −17 for Tl 6s. A shell may have gaps between its marks, so its centre is a mean and needn't be a level. Weight in a distant band can pull a mark far out, and the centre too.", "The U lowers the filled states of the shell that it acts on and raises the empty ones, so these figures depend on its size.", "Densities of states are of both spins, and are converged to about 5%, except beside narrow peaks and in dips. Those at the Fermi level are averaged over about 0.1 eV, so beside a steep edge they take in its tail.", "The rest of the states lies in shells that aren't named, such as most elements' outer s, or in no orbital, as between the atoms. Most metals' empty p shells aren't projected on, so their neighbours' counts and shares take in part of that weight.", "These states are calculated without spin–orbit coupling, which would split Tl 6p.", "The remaining notes are on the crystal's structure and ground state.", "r²SCAN+U can choose the wrong magnetic order, or give one to a crystal that really has none."], "caution": "The crystal's structure or ground state is in some doubt; see the notes after the results.", "structure": {"cell": {"a": 8.105, "b": 6.425, "c": 7.885, "beta": 109.3}, "sites": [["Tl", "2a", 0, 0, 0], ["Cu", "4i", 0.4595, 0, 0.7932], ["Zr", "2c", 0, 0, 0.5], ["F", "4i", 0.2621, 0, 0.5616], ["F", "4i", 0.3401, 0, 0.9856], ["F", "8j", 0.027, 0.2171, 0.6917]], "relaxed_in": "r²SCAN+U (U = 3 eV on Cu)", "starting_structure": "a calculated one from the Alexandria database"}, "values": {"filled_shells": {"Tl 6s": {"electrons_per_atom": 1.9, "centre_eV": -4.55, "lower_mark_eV": -7.2, "upper_mark_eV": -3.0}, "Tl 6p": {"electrons_per_atom": 0.4, "centre_eV": -5.67, "lower_mark_eV": -7.0, "upper_mark_eV": -3.2}, "Cu 3d": {"electrons_per_atom": 9.5, "centre_eV": -2.96, "lower_mark_eV": -5.7, "upper_mark_eV": -1.9}, "Zr 4d": {"electrons_per_atom": 1.5, "centre_eV": -7.1, "lower_mark_eV": -8.0, "upper_mark_eV": -5.1}, "F 2p": {"electrons_per_atom": 5.6, "centre_eV": -5.86, "lower_mark_eV": -7.4, "upper_mark_eV": -4.0}}, "states_at_the_fermi_level_per_eV_per_atom": 0.39, "mean_states_per_eV_per_atom_in_ranges_from_the_fermi_level": {"−1.5 to 0 eV": 0.056, "−0.3 to 0 eV": 0.28, "0 to 0.3 eV": 0.28, "0 to 1.5 eV": 0.055}, "shares_at_the_fermi_level_percent": {"Cu 3d": 81, "F 2p": 14, "Zr 4d": 1, "Tl 6p": 1, "the rest": 3}, "states_at_the_fermi_level_per_eV_per_atom_of_its_element": {"Tl 6s": 0.012, "Tl 6p": 0.03, "Cu 3d": 1.89, "Zr 4d": 0.046, "F 2p": 0.082}}, "ground_state": {"method": "r²SCAN+U", "program": "our DFT code", "energy_above_hull_meV_per_atom": 127, "magnetic_order": "ferromagnetic", "kind_of_order_is_decided_in_this_method": false}, "notes_on_the_results": {"notes": ["Within 1.5 eV of the Fermi level the density of states, per eV and atom and averaged over about 0.1 eV, is highest (0.45) at +0.10 eV. It stays above half of that from −0.18 to +0.18 eV. Within 1.5 eV of the Fermi level it is lowest (0.000) at +1.25 eV.", "The remaining notes are on the crystal's structure and ground state.", "The lowest calculated mixture of competing phases rests on the fitted energy of Cu, with which that metal's compounds are usually off by 0.1 eV for each of its atoms, and seldom by over 0.3. Alloys and other metal-rich compounds of Cu are left out in r²SCAN+U, and one of them might lower the mixture.", "The magnetic order is undecided, since the lowest states are too close to rank with confidence.", "The electrons with a U may settle in several states, and this is the lowest that a search found in this cell.", "The ground state's Fermi level lies about 0.2 eV above a gap of about 1.9 eV, with 1 electron between them for every 12 atoms, and about 0.2 eV below a gap of about 2.1 eV, with 1 hole between them for every 12 atoms.", "The crystal comes out as a metal with its U, which suits insulators: a U favours moments, and an order of charges or orbitals that would open a gap can be missed."]}, "run_times": {"this_property": ["Our DFT code, r²SCAN+U single point with density of states (12 atoms, 245 k-points, 1,764-point k-mesh for the density of states, spin-polarised): 2.1 min on 16 vCPUs (Intel Xeon)."]}}